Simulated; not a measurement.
{"formula": "Pb2Mo(PO4)(P2O7)", "space_group": "P2_1/c", "property": "altermagnetism and spin splitting", "method": {"name": "r²SCAN+U (U = 2.7 eV on Mo)", "program": "dft", "known_error": "Its classing of a given order agreed with a second analysis for all 137 antiferromagnets in our tests, so it is as sure as the calculated order and structure."}, "notes": ["In the calculated order, spins are opposed in all of the Mo–Mo pairs at 5.40 Å and in none at 6.18 Å. The real crystal's pattern can be another.", "The values leave out spin–orbit coupling.", "The remaining notes are on the crystal's structure and ground state.", "The gap in r²SCAN+U may be too narrow, but a U on Mo or W can also open a gap in a crystal that is really a metal.", "r²SCAN+U can choose the wrong magnetic order, or give one to a crystal that really has none."], "caution": "The crystal's structure or ground state is in some doubt; see the notes after the results.", "values": {"is_altermagnet": false, "largest_spin_moment_within_a_sphere_μB": 1.76, "best_other_order_less_best_altermagnet_meV_per_magnetic_atom": -1.7}, "structure": {"cell": {"a": 6.584, "b": 7.077, "c": 20.091, "beta": 99.6}, "sites": [["Pb", "4e", 0.1697, 0.023, 0.2703], ["Pb", "4e", 0.1751, 0.1211, 0.5755], ["Mo", "4e", 0.4497, 0.6309, 0.6223], ["P", "4e", 0.0693, 0.1439, 0.9111], ["P", "4e", 0.3151, 0.6937, 0.4549], ["P", "4e", 0.3174, 0.5314, 0.2271], ["O", "4e", 0.0257, 0.1848, 0.4513], ["O", "4e", 0.13, 0.5526, 0.6256], ["O", "4e", 0.1741, 0.6715, 0.9113], ["O", "4e", 0.1797, 0.6789, 0.2522], ["O", "4e", 0.1814, 0.5057, 0.4656], ["O", "4e", 0.1869, 0.1441, 0.7037], ["O", "4e", 0.2227, 0.1809, 0.863], ["O", "4e", 0.3925, 0.7352, 0.026], ["O", "4e", 0.409, 0.6008, 0.1645], ["O", "4e", 0.4934, 0.516, 0.7194], ["O", "4e", 0.495, 0.6309, 0.4208]], "relaxed_in": "r²SCAN+U (U = 2.7 eV on Mo)", "starting_structure": "a measured one from the Crystallography Open Database"}, "ground_state": {"method": "r²SCAN+U", "program": "dft", "energy_above_hull_meV_per_atom": 0, "magnetic_order": "antiferromagnetic"}, "notes_on_the_results": {"notes": ["It isn't an altermagnet, since an inversion takes one spin's atoms to the other's, which makes the two spins' bands the same at every k-point. Of the orders that were searched, the best altermagnet lies 1.7 meV per Mo higher. That compares the best order of each sort on the structure and k-points of the search's rougher runs, and so leaves out what each gains by relaxing.", "The remaining notes are on the crystal's structure and ground state.", "The ground state's band edges weren't searched for again with spin–orbit coupling, so its gap with that may be too wide."]}}